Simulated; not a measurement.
{"formula": "Cd4BeS5", "space_group": "I-4", "property": "point defect", "of": {"defect": "interstitial H"}, "method": {"name": "HSE06 supercell at one k-point, with the atoms held where r²SCAN left them after a search in PBEsol, and corrected for its size", "program": "VASP 6.6.1, with our DFT code for the band gap and the permittivities, and pydefect 0.10.1 for the correction", "known_error": "Hydrogen's levels were 0.09 eV from measured ones on average in eight semiconductors."}, "notes": ["Charges from +1 to −1 were calculated, in a supercell of 50 atoms whose images lie 10.6 Å apart. There, at one mean-value k-point, away from Γ, VASP relaxed twelve defect structures with PBEsol, and then, with r²SCAN, the best at each charge that the defect held. A relaxation stops, often at its first step in the second functional, once it is predicted to gain under 4 meV more in the first or 8 meV in the second, and that gain is counted. One that runs out of steps may have up to 50 meV left. The size correction (after Kumagai and Oba) uses a static permittivity of 9.1.", "Only its likeliest places were calculated, so a lower one may have been missed. Only the nearest neighbours are listed, so longer bonds may be left out.", "The remaining notes are on the crystal's structure and ground state.", "The gap in r²SCAN is typically 20 to 30% too narrow, by our tests."], "caution": "Some of these results are doubtful; see the notes after them.", "values": {"host_band_gap_eV": 2.6, "stable_charges": [1, -1], "transition_levels": [{"charges": "+1/-1", "above_valence_band_eV": 2.15, "below_conduction_band_eV": 0.44}]}, "structure": {"cell": {"a": 8.922, "c": 5.691}, "sites": [["Cd", "8g", 0.1045, 0.2902, 0.4999], ["Be", "2a", 0, 0, 0], ["S", "2c", 0, 0.5, 0.25], ["S", "8g", 0.0837, 0.8217, 0.786]], "relaxed_in": "r²SCAN", "starting_structure": "a calculated one, made by putting other elements into a structure from the Materials Project or the Crystallography Open Database and relaxing it with the learned potential PET-OMat"}, "ground_state": {"method": "r²SCAN", "program": "our DFT code", "energy_above_hull_meV_per_atom": 25, "magnetic_order": "none"}, "notes_on_the_results": {"notes": ["VASP then ran HSE06 on three of the defect's structures and on the perfect cell, with the atoms held. Those are the states that were stable in r²SCAN or might become so, and the hybrid hasn't tested any other charge. The valence-band top is the perfect cell's highest level, moved by r²SCAN's step from its k-point to the true top, and the gap of 2.6 eV is HSE06's by our DFT code.", "As the Fermi level rises through the gap, the defect's charge goes from +1 to −1. (+1/−1) lies 2.15 eV above the valence-band top and 0.44 eV below the conduction-band bottom. It takes more than one electron at once (negative U), and there the charge 0 lies 0.41 eV higher by a hydrogen-like estimate.", "Counting from the valence-band top, the study from r²SCAN's energies, in the same gap, has (+1/−1) at 2.04 eV.", "At a charge of +1, it has 1 S at 1.36 Å. At a charge of −1, it has 4 Cd at 2.19 to 2.27 Å.", "HSE06 often makes so wide a gap too narrow, by a few tenths of an eV or, in the widest, by over 2 eV, so levels may lie further from one edge or both than is given, and one just inside the true gap may be missed."]}, "run_times": {"this_property": ["Our DFT code, r²SCAN single point (10 atoms, 45 k-points): 7 s on 4 vCPUs (Intel Xeon 6975P-C).", "Our DFT code, HSE06 single point (10 atoms, 45 k-points): 35 s on 16 vCPUs (AMD EPYC).", "Our DFT code, r²SCAN single point with band energies (10 atoms, 5×5×5 k-mesh, bands at 4 k-points): 13 s on 4 vCPUs (AMD EPYC).", "Our DFT code, r²SCAN DFPT Γ-point phonons, permittivity and Born charges with their ground state (10 atoms, 81 k-points, further k-points of its own for the field's response): 49 s on 16 vCPUs (AMD EPYC).", "pydefect, finite-size charge corrections, 14 runs: 2 to 3 s each on 4 vCPUs (AMD EPYC), summing to 37 s.", "Its runs, timed or not, include those on the perfect crystal, and the semilocal search for the defect's structures."]}}